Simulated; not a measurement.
{"formula": "AgCuHgGeS4", "space_group": "I-4", "property": "point defect", "of": {"defect": "Sr on Ag's site"}, "method": {"name": "HSE06 supercell at one k-point, with the atoms held where r²SCAN left them after a search in PBEsol, and corrected for its size", "program": "VASP 6.6.1, with our DFT code for the band gap and the permittivities, and pydefect 0.10.1 for the correction", "known_error": "Twenty donors' levels were 0.13 eV from measured ones on average, but the eight deeper than 0.1 eV were 0.3 off and the worst 1.2."}, "notes": ["Charges from +1 to −1 were calculated, in a supercell of 48 atoms whose images lie 10.4 Å apart. There, at one mean-value k-point, away from Γ, VASP relaxed eight defect structures with PBEsol, and then, with r²SCAN, the best at each charge that the defect held. A relaxation stops, often at its first step in the second functional, once it is predicted to gain under 4 meV more in the first or 8 meV in the second, and that gain is counted. One that runs out of steps may have up to 50 meV left. The size correction (after Kumagai and Oba) uses a static permittivity of 11.8 to 16.1 by axis, from our DFT code's perturbation theory with r²SCAN. That functional gives this crystal a direct gap of only 0.28 eV, so the permittivity is a rough one, from a coarse k-mesh that avoids the points of high symmetry.", "Only the nearest neighbours are listed, so longer bonds may be left out.", "A shallow level's depth isn't the hybrid's own, since the model takes its mass and permittivity from the study in r²SCAN.", "The remaining notes are on the crystal's structure and ground state.", "r²SCAN puts Cu's and Ag's filled d levels too high, so such a compound's gap is typically 0.6 to 1.1 eV too narrow, and can close."], "caution": "Some of these results are doubtful; see the notes after them.", "structure": {"cell": {"a": 5.632, "c": 10.804}, "sites": [["Ag", "2a", 0, 0, 0], ["Cu", "2b", 0, 0, 0.5], ["Hg", "2c", 0, 0.5, 0.25], ["Ge", "2d", 0, 0.5, 0.75], ["S", "8g", 0.2051, 0.2579, 0.6237]], "relaxed_in": "r²SCAN", "starting_structure": "a calculated one from the Open Quantum Materials Database"}, "values": {"host_band_gap_eV": 1.04, "stable_charges": [1, 0], "transition_levels": [{"charges": "+1/0", "above_valence_band_eV": 1.04, "below_conduction_band_eV": 0.0, "kind": "shallow donor"}]}, "ground_state": {"method": "r²SCAN", "program": "our DFT code", "energy_above_hull_meV_per_atom": 6, "magnetic_order": "none"}, "notes_on_the_results": {"notes": ["VASP then ran HSE06 on two of the defect's structures and on the perfect cell, with the atoms held. Those are the states that were stable in r²SCAN or might become so, and the hybrid hasn't tested any other charge. The valence-band top is the perfect cell's highest level, moved by r²SCAN's step from its k-point to the true top, and the gap of 1.0 eV is HSE06's by our DFT code. These values leave out spin–orbit coupling, which narrows the ground state's gap by 0.03 eV.", "As the Fermi level rises through the gap, the defect's charge goes from +1 to 0. (+1/0) is shallow: no deeper state of its electron was found, and a hydrogen-like model with a calculated band mass of 0.12 free-electron masses binds it by under 0.01 eV. No negative state was found to be stable in the gap.", "Counting from the valence-band top, the study from r²SCAN's energies, in the same gap, has (+1/0) shallow, under 0.01 eV from the conduction-band bottom by a hydrogen-like model.", "At a charge of +1, it has 4 S at 2.78 Å, where Ag had 4 S at 2.53 Å.", "In HSE06 some of the charge is in a band at a charge of 0, so that state is left out.", "At a charge of −1 the extra electrons spread widely from each of the search's usual starting structures that settled in PBEsol, whose conduction band lies too low. So three distorted starting structures were relaxed again at a k-point where that band lies 0.40 eV higher. The lowest structure that kept those electrons localised was relaxed in r²SCAN at the usual k-point, and kept them there too.", "These further numbers aren't settled. A state at a charge of 0 isn't counted, since some of the charge is in a band. If it is counted, then by HSE06's own states, at +1 and 0, (+1/0) lies 0.73 eV inside the conduction band. The energy of so spread an electron depends on the cell. At its one k-point, the perfect crystal's lowest empty level lies 1.00 eV above the conduction-band bottom, and the electron gains up to 0.13 eV by exchange with itself."]}, "run_times": {"this_property": ["Our DFT code, r²SCAN single point (8 atoms, 4×4×4 k-mesh): 8 s on 4 vCPUs (Intel Xeon Platinum 8488C).", "Our DFT code, HSE06 single point with band energies (8 atoms, 5×5×5 k-mesh, bands at 1 k-point): 70 s on 16 vCPUs (AMD EPYC).", "Our DFT code, r²SCAN single point with band energies (8 atoms, 5×5×5 k-mesh, bands at 4 k-points): 10 s on 4 vCPUs (AMD EPYC).", "Our DFT code, r²SCAN DFPT permittivity and Born charges with their ground state (8 atoms, 4×4×4 k-mesh): 6.6 min on 4 vCPUs (AMD EPYC).", "Our DFT code, r²SCAN DFPT Γ-point phonons with their ground state (8 atoms, 4×4×4 k-mesh): 6.0 min on 16 vCPUs (AMD EPYC).", "pydefect, finite-size charge corrections, 9 runs: 2 to 3 s each on 4 vCPUs (AMD EPYC), summing to 21 s.", "Its runs, timed or not, include those on the perfect crystal, and the semilocal search for the defect's structures."]}}